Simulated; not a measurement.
{"formula": "CsRb2PuF6", "space_group": "P2_1/c", "property": "refractive index and optical absorption", "method": {"name": "r²SCAN by independent particles, moved to HSE06's gap, without excitons, local fields, phonons or spin–orbit coupling", "program": "dft", "known_error": "We have no test on magnets, and in our tests on 54 other crystals with direct gaps over 1.2 eV, it missed the refractive index measured below the gap by 3% on average."}, "notes": ["Spin–orbit coupling, which is left out, splits a partly filled f shell, and may change the gap and this spectrum markedly.", "The onsets share the error of HSE06's gap. We have no test on such magnets, and in our tests on four magnetic dioxides of actinides HSE06 missed the measured gap by 0.3 eV on average.", "The remaining notes are on the crystal's structure and ground state.", "A partly filled 5f shell has several states in r²SCAN, and a calculation can end in one that is up to 0.1 eV per atom above the lowest, with another gap and another ranking of the magnetic orders.", "r²SCAN puts the filled 5f levels of plutonium too high and the empty ones too low, so the real gap may be much wider than r²SCAN's, as it was by 1.5 to 2 eV in our tests of three dioxides.", "With spin–orbit coupling a gap in r²SCAN is usually too narrow, so it needn't be nearer the real one than the gap without.", "r²SCAN can choose the wrong magnetic order, or give one to a crystal that really has none."], "caution": "Some of these results are doubtful; see the notes after them.", "values": {"refractive_index_at_long_wavelengths": 1.46, "electronic_permittivity": 2.12, "refractive_index_at_589_nm": 1.47, "refractive_index_at_589_nm_by_polarisation": {"along b": 1.46, "nearly perpendicular to the ab plane": 1.46, "at 4° from a": 1.47}, "birefringence_at_long_wavelengths": 0.01, "birefringence_at_589_nm": 0.011, "abbe_number": 68, "onset_of_direct_absorption_at_1_per_μm_eV": 5.46, "onset_above_band_gap_eV": 2.17, "onset_of_direct_absorption_at_10_per_μm_eV": 9.44, "direct_absorption_at_589_nm_per_μm": 0, "efficiency_of_an_ideal_solar_cell_0.5_μm_thick_by_direct_absorption_percent": 0.1}, "structure": {"cell": {"a": 6.803, "b": 7.147, "c": 11.478, "beta": 124.02}, "sites": [["Cs", "2a", 0, 0, 0], ["Rb", "4e", 0.2161, 0.0416, 0.7296], ["Pu", "2d", 0.5, 0, 0.5], ["F", "4e", 0.1843, 0.1557, 0.4712], ["F", "4e", 0.2325, 0.7475, 0.8969], ["F", "4e", 0.4188, 0.1011, 0.2891]], "relaxed_in": "r²SCAN", "starting_structure": "a calculated one from the Alexandria database"}, "ground_state": {"method": "r²SCAN", "program": "dft", "energy_above_hull_meV_per_atom": 33, "magnetic_order": "ferromagnetic", "kind_of_order_is_decided_in_this_method": false}, "notes_on_the_results": {"notes": ["Every transition is moved up by 1.94 eV, which makes the least direct gap 3.29 eV, as in HSE06. That is also its band gap.", "The transition across r²SCAN's least direct gap, at Γ, is forbidden or nearly so: its Kane energy 2|p|²/m is under 0.01 eV. No transition at that point up to 3.0 eV higher has a mean Kane energy of 1 eV.", "Direct absorption that is under 1 per μm, but can still matter in a thick piece, begins at the least direct gap of 3.29 eV.", "Some polarisation reaches 1 per μm at 5.45 eV, and at 5.53 eV all of them do, a spread of 0.08 eV. The first polarisation lies at 51° from a and the last at 17° from c, 90° apart.", "Up to 10 eV, the mean ε₂, smoothed by 0.1 eV, has peaks of 0.40 at 6.5 eV, 0.22 at 8.6 eV and 0.87 at 9.8 eV.", "The shift exceeds the gap that it corrects, so the strength of the absorption near the edge is uncertain. Where that absorption is strong, the index is uncertain too, even at long wavelengths. In a magnet one shift for all transitions is crude, and those within an ion's own shell, which colour many such crystals, are missing. With Pu, spin–orbit coupling could lower the edge by anything from almost nothing to about 1.2 eV, and no value from this spectrum is corrected for that. If p, d or f levels of Pu form a band edge, spin–orbit coupling mixes them, which can brighten a weak or forbidden transition, though not one that parity forbids, and can shrink the spread between polarisations. r²SCAN misplaces the f levels of Pu, so the transitions from or to them are unreliable.", "The remaining notes are on the crystal's structure and ground state.", "The ground state's moments on plutonium are the spins alone, without the orbital moments that spin–orbit coupling brings. The real moments on plutonium, and their order, may be quite different, or they may vanish.", "The magnetic order is undecided, since the lowest states are too close to rank with confidence."]}, "run_times": {"this_property": ["HSE06 single point with band energies, 2 runs (20 atoms, 18 k-points, bands at 7 k-points, spin-polarised): 18 to 19 min each on 16 vCPUs (Intel Xeon).", "PBEsol+U single point, 2 runs (20 atoms, 8 k-points, spin-polarised): 30 to 81 s each on 4 vCPUs (Intel Xeon).", "PBEsol+U search for the lowest filling of the orbitals (20 atoms, 8 k-points, spin-polarised, light settings): 3.2 min on 4 vCPUs (Intel Xeon).", "r²SCAN single point with independent-particle optics, 2 runs (20 atoms, 100 k-points, spin-polarised): 1.9 min (1 k-point for the optics, 54 empty bands) and 17 min (110 empty bands, k·p interpolation between the k-points) on 16 vCPUs (Intel Xeon).", "Together these used 15 vCPU-hours."]}}